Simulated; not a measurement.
{"film": "amorphous In–Ga–Zn oxide (In:Ga:Zn = 3:1:2)", "defect": "an oxygen vacancy", "method": "Plane-wave PAW DFT in VASP 6.6.1, with the potentials In_d, Ga_d_GW, Zn, O and H, at 450 eV, in a periodic amorphous cell of about 72 metal atoms, made self-consistent at the one k-point (¼, ¼, ¼). Each run begins with a rough one in PBEsol, which in a charged cell gives a BRMIX warning, as it starts from neutral atoms. Every run is a single point at a structure that r²SCAN relaxed in our DFT code, in a cell that a learned potential had quenched. A defect's structure is a minimum from a search about one site. It needn't be the lowest there, nor its charge the stable one. The cell has one defect for about 100 O, and a uniform background cancels any charge. Its O are matched to the perfect film's by the least movement, which also names any vacant site, and a distance from the defect is from the nearest of that site and its H. r²SCAN and LAK are meta-GGAs, and HSE06 is a screened hybrid. A shift is a core electron's binding energy, as XPS sees it, less its element's mean in the perfect cell. An initial-state shift has no hole, and is that of the depth of r²SCAN's 1s level, for the metals too. A shift with the hole comes from the cost in total energy of taking an electron from one atom's O 1s, In 3d, Ga 2p or Zn 2p shell and out of the cell, while the valence electrons relax, without spin, and the atoms and the other core electrons are held. That cost less the 1s level's depth is set against its mean over eight O, or two atoms of that metal, drawn at random from the perfect cell, and the difference is added to the initial-state shift. A defect's cell is aligned with the perfect one on the levels of the half of the atoms that lie furthest from the defect. The atoms described are any hydroxyl's O, the nearest metal to any H on metal and, where electrons are trapped, the nearby metal or pair of metals whose spheres gain most s electrons in r²SCAN. Beside an H, those must also match the metals that hold the electrons in our DFT code. If that leaves no O or no metal, the most changed one is added, which is that within 4 Å whose 1s level the defect moves most, up or down. In, Ga and Zn count as bonded to O within 2.65, 2.35 and 2.5 Å, and to H within 2.45, 2.2 and 2.25, and H to O within 1.3.", "film's_making": "The film is modelled by 7 cubic, periodic and stoichiometric cells of 168 atoms, with no surface and no hydrogen of their own. A learned potential cooled each from a melt, at 10 K/ps from 1,900 to 700 K, at no pressure. 1 more of this film's cells was dropped for beginning to crystallise. r²SCAN relaxed the cells to zero pressure, though a cube keeps a shear stress of about 1 GPa, and aged them: it put a vacancy (neutral, and +2) or a proton at each O, or a hydride beside each metal atom, relaxed, undid that and relaxed again, and kept any form that was over 0.04 eV lower with no O–O or metal–metal bond. A wider search can still find lower ones. A sputtered or ALD film isn't made so, and its structure may differ.", "known_errors": "An initial-state shift can have the wrong sign beside a defect: in our first 450 or so defects, r²SCAN's hole added 0.4 to 1.0 eV at a hydroxyl, and took 0.3 to 1.0 eV from a metal with trapped electrons, 0.2 ± 0.1 from a hydride's metal and 0.1 ± 0.2 from an O beside a vacancy. Beside a charged defect that was alone, with no free carriers, the shifts would be roughly 0.2 eV higher for each positive charge and lower for each negative one, which can be 100% of them, and that isn't added. The few drawn atoms leave the zero of the shifts with a hole unsure by about 0.04 eV, or 8% of a shift of 0.5 eV. In five defects' cells, a cutoff of 600 eV or four k-points moved r²SCAN's shifts by at most 0.01 eV, or 2% of their mean size. Between gases, such shifts were within about 5% of those of PySCF with all electrons, though each metal had only two or three gases. No larger cell was tried, and no second code has repeated a film.", "lab_check": "Against hydroxyls' measured O 1s shifts in eight crystalline hydroxides and oxyhydroxides, r²SCAN's were 14% (0.16 eV) off on average, mostly too small, which passes our bar of 25%. LAK's and HSE06's were 12% off. In amorphous InGaZnO₄, ZnGa₂O₄ and ZnAl₂O₄, seven separations of O 1s from a metal's line, less the same in that metal's own oxide, were 92% (0.23 eV) off in r²SCAN, which misses that bar, though the sources themselves scatter by 0.1 to 0.3 eV. The shifts of metal–metal bonds in GaSe and InSe had the right sign and were 33% too small, but are too few for a test. No shift at a vacancy or a hydride was checked.", "series": "XPS shifts: oxygen vacancies in amorphous In–Ga–Zn oxide (In:Ga:Zn = 3:1:2)", "cell": {"name": "cell 2, site 143", "atoms_with_no_defect": "In36 Ga12 Zn24 O96", "side_Å": 12.87, "film's_density_g/cm³": 6.19}, "charge": "0", "metals_about_the_vacant_site_in_the_perfect_film": "In3Zn", "atoms_within_4_Å_of_the_defect_or_described_below,_by_their_numbers_in_this_cell,_xyz_in_Å": "the vacant site: 0.00 0.00 0.00; Zn 71: 0.59 -0.28 -1.32; In 22: -0.53 1.90 -0.37; O 109: -1.10 -0.48 2.02; In 32: 0.84 0.28 2.20; O 117: -0.86 -1.66 -1.66; O 118: 0.92 -2.30 0.71; In 26: -1.23 -2.25 0.71; O 88: 0.24 2.31 1.86; O 94: 2.56 -0.82 -1.37; O 72: 2.62 1.00 1.18; O 80: 0.59 0.69 -3.02; O 82: -3.07 -1.11 0.18; O 155: -2.12 1.39 -2.13; In 33: -2.98 0.55 1.58; O 123: -2.55 2.27 0.30; Zn 49: 2.01 -2.82 -0.75; In 28: -2.83 -0.75 -2.02; In 29: 3.61 0.99 -0.79; O 150: 1.71 -1.22 3.34; Zn 65: 2.14 2.88 1.69", "about_this_form": ["In r²SCAN this form's highest filled level lies 0.3 to 0.7 eV under the conduction edge. ", "The film doesn't go back once this defect is undone, so its changes include a lasting rearrangement."], "atoms": [{"line": "O 1s of atom 88", "is": "the most changed O within 4 Å", "neighbours_(and_how_many_O_each_metal_has)": "Zn at 1.99 Å (4 O), In at 2.14 Å (5 O), In at 2.30 Å (5 O), In at 2.39 Å (4 O)", "from_the_defect_Å": 2.97, "in_the_perfect_film": "Zn at 1.98 Å (4 O), In at 2.16 Å (5 O), In at 2.17 Å (6 O), In at 2.59 Å (5 O)", "moved_from_there_Å": 0.29, "initial-state_shift_in_r²SCAN_eV": -0.14, "of_which_the_change_from_the_perfect_film_eV": 0.42, "shift_with_the_hole_eV": {"r²SCAN": -0.48, "LAK": -0.51, "HSE06": -0.5}}, {"line": "In 3d of atom 22", "is": "a metal with a share of the trapped electrons", "neighbours": "O at 2.13, 2.17, 2.39 and 2.42 Å; nearest metal Zn at 2.63 Å", "from_the_defect_Å": 2.0, "in_the_perfect_film": "O at 2.09, 2.12, 2.13, 2.16 and 2.24 Å; nearest metal Zn at 3.18 Å", "moved_from_there_Å": 0.18, "s_electrons_gained_in_r²SCAN": 0.18, "initial-state_shift_in_r²SCAN_eV": 0.18, "of_which_the_change_from_the_perfect_film_eV": 0.23, "shift_with_the_hole_eV": {"r²SCAN": -0.45, "LAK": -0.44, "HSE06": -0.51}}], "other_atoms_within_4_Å": {"columns": "the atom (and its neighbours), its distance from the defect in Å, its initial-state shift in r²SCAN, and the change in that from the perfect film, in eV", "rows": ["Zn 71 (3 O, was 4 O) 1.48 0.68 0.57", "O 109 (In4) 2.35 0.29 0.00", "In 32 (5 O, was 6 O) 2.37 0.30 0.56", "O 117 (In2GaZn) 2.51 0.30 0.32", "O 118 (InZn2, was In2Zn2) 2.57 -0.10 -0.19", "In 26 (6 O) 2.66 -0.20 -0.22", "O 94 (In2Zn2) 3.02 0.23 -0.23", "O 72 (In2Zn2) 3.04 0.42 0.32", "O 80 (In2Zn2) 3.16 -0.30 -0.09", "O 82 (In4) 3.27 -0.10 0.02", "O 155 (In4) 3.31 0.13 -0.24", "In 33 (6 O) 3.41 -0.17 -0.06", "O 123 (In3Zn) 3.43 0.21 0.18", "Zn 49 (4 O) 3.55 0.45 0.02", "In 28 (6 O) 3.56 0.05 -0.11", "In 29 (5 O) 3.83 0.52 -0.01", "O 150 (InGaZn) 3.95 -0.03 0.20", "Zn 65 (4 O) 3.97 0.11 0.11"]}, "initial-state_shifts_in_r²SCAN_of_the_cell's_95_O": {"mean_change_from_the_perfect_film_of_the_11_within_4_Å_eV": 0.06, "greatest_eV": {"here": 0.96, "at_the_same_sites_in_the_perfect_film": 1.02}, "number_over_+0.8_eV": {"here": 1, "at_the_same_sites_in_the_perfect_film": 1}}, "mean_seconds_for_one_hole_on_16_vCPUs,_with_the_last_two_starting_from_r²SCAN's_orbitals": {"the start in PBEsol": 250, "r²SCAN": 386, "LAK": 548, "HSE06": 2704}, "run_times": ["r²SCAN ground state, with core levels and field gradients, in VASP, 2 runs (167 to 168 atoms): 549 to 643 s each on 16 vCPUs (AMD EPYC).", "single points with a core hole in r²SCAN, then LAK, then HSE06, in VASP, 2 runs (167 atoms): 3,349 to 4,431 s each on 16 vCPUs (Intel Xeon).", "LAK ground state, with core levels and field gradients, in VASP (167 atoms): 706 s on 16 vCPUs (Intel Xeon).", "HSE06 ground state, with core levels and field gradients, in VASP (167 atoms): 2,777 s on 16 vCPUs (AMD EPYC)."]}